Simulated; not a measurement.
{"formula": "Zr2IrSi2", "space_group": "P4/mbm", "property": "phonon-limited electrical resistivity", "method": {"name": "Harmonic phonons and their coupling to the electrons by linear response in PBEsol, with spin–orbit coupling, and then the Boltzmann equation, whose result our own script scales to the converged plasma energy", "program": "dft", "known_error": "In our tests on 16 heavy metals it gave 0.6 to 1.3 times the measured resistivities, and typically 0.85 times."}, "notes": ["The mesh of phonons stands for a supercell 12 Å wide. The electrons' smearing of 0.4 eV, with which the phonons were calculated, can hide a weak charge-density wave. For the sums over the Fermi surface, the phonons and their coupling were interpolated onto a much denser mesh.", "The resistivity that is given without an axis is the inverse of the conductivity's mean over directions, the mean free path is a mean too, and the plasma energy a root mean square.", "In our tests on 19 superconductors, which were without spin–orbit coupling, λ in PBEsol missed the value inferred from experiment by a factor of 1.4 on average.", "It's in PBEsol since we don't run r²SCAN's linear response with spin–orbit coupling."], "caution": "Some of these results are doubtful; see the notes after them.", "structure": {"cell": {"a": 6.262, "c": 4.238}, "sites": [["Zr", "4g", 0.1689, 0.6689, 0], ["Ir", "2b", 0, 0, 0.5], ["Si", "4h", 0.3646, 0.8646, 0.5]], "relaxed_in": "r²SCAN", "starting_structure": "a calculated one from the Alexandria database"}, "values": {"resistivity_300K_microohm_cm": 81, "resistivity_by_axis_300K_microohm_cm": {"a": 110, "c": 52}, "resistivity_rise_300K_percent_per_K": 0.38, "resistivity_77K_microohm_cm": 11, "resistivity_of_8nm_wire_along_best_of_three_axes_300K_microohm_cm": 68, "current_weighted_mean_free_path_300K_nm": 3.8, "drude_lifetime_300K_fs": 12, "electronic_thermal_conductivity_by_wiedemann_franz_300K_W_per_m_K": 9.1, "plasma_energy_eV": 2.2, "plasma_energy_by_axis_eV": {"a": 1.8, "c": 3.0}, "root_mean_square_fermi_speed_1e6_m_per_s": 0.24, "states_of_both_spins_at_fermi_level_per_eV_per_atom": 0.53, "electron_phonon_coupling_lambda": 0.36, "transport_electron_phonon_coupling": 0.38, "phonon_energy_below_which_half_of_the_transport_coupling_lies_meV": 18, "phonon_energy_below_which_half_of_the_resistivity_at_77K_lies_meV": 15}, "ground_state": {"method": "r²SCAN", "program": "dft", "energy_above_hull_meV_per_atom": 13, "magnetic_order": "none"}, "notes_on_the_results": {"notes": ["The values aren't for the structure given, but for the one to which it relaxes again in PBEsol without spin–orbit coupling, where its volume is 1.8% smaller.", "The density of states is averaged over much less than 0.1 eV, and a mean over that range differs from it.", "In μΩ cm, the resistivity is 1207 times the transport coupling, λ_tr, over the square of the plasma energy in eV, times 0.93 for how fully 300 K excites the phonons, and times 0.96 for the rest: the current favours the states that scatter least, and the bands change within kT of the Fermi level. The rise with temperature and the value at 77 K are by Ziman's formula, which at 77 K lay 10 to 80% above the full Boltzmann equation in our tests.", "The wire is a square one along c, the best of three directions at right angles, whose walls scatter every electron diffusely. Wires in other directions may differ: in our two tests on cubic metals, they gave up to 7% more in NiAl, and about twice as much in ReO₃.", "The mean free path isn't scaled to the converged plasma energy, and its convergence with the mesh for the Fermi surface wasn't checked. With an eighth of the points on the mesh for the Fermi surface, the resistivity comes out within 1%, and the wire's differs by under 1%. The full mesh's density of states is within 3% of the converged one. The phonons' own mesh wasn't refined. At q = (0.5, 0, 0) and q = (0.5, 0, 0.5) in the reciprocal axes of the cell that is given, where a distortion would double the primitive cell, the phonons are merely interpolated, so an instability there could be missed."]}, "run_times": {"this_property": ["PBEsol single point, 2 runs (10 atoms): 8 s (54 k-points) and 22 s (512 k-points) on 4 vCPUs (Intel Xeon).", "PBEsol relaxation (10 atoms, 216 k-points, 6 steps): 28 s on 4 vCPUs (Intel Xeon).", "PBEsol+SOC DFPT electron–phonon coupling with its ground state, Boltzmann resistivity and Eliashberg equations (10 atoms, 216 k-points, 8-point q-mesh, 4,096-point fine k- and q-mesh): 1.9 h on 60 vCPUs (Intel Xeon).", "Together these used 113 vCPU-hours."]}}